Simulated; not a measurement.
{"formula": "Sr2CuGaO3S", "space_group": "P4/nmm", "property": "band gap", "method": {"name": "HSE06, without phonons or spin–orbit coupling, but for the values that name the coupling", "program": "dft", "known_error": "In our tests on 80 compounds of Cu or Ag, HSE06 missed the measured gap by 0.35 eV on average, and was usually too narrow."}, "values": {"band_gap_eV": 2.06, "gap_type": "direct", "valence_top_at": "Γ", "conduction_bottom_at": "Γ", "least_direct_gap_eV": 2.06, "band_gap_with_spin_orbit_eV": 2.05}, "measured": ["Measured: band gap 2.43 eV (powder, diffuse reflectance)."], "structure": {"origin_choice": 2, "cell": {"a": 3.858, "c": 15.746}, "sites": [["Sr", "2c", 0.25, 0.25, 0.1843], ["Sr", "2c", 0.25, 0.25, 0.4134], ["Cu", "2a", 0.75, 0.25, 0], ["Ga", "2c", 0.25, 0.25, 0.6884], ["O", "2c", 0.25, 0.25, 0.5693], ["O", "4f", 0.75, 0.25, 0.2884], ["S", "2c", 0.25, 0.25, 0.9099]], "relaxed_in": "r²SCAN", "starting_structure": "a calculated one from the Materials Project"}, "ground_state": {"method": "r²SCAN", "program": "dft", "energy_above_hull_meV_per_atom": 15, "band_gap_eV": 1.19, "magnetic_order": "none"}, "notes_on_the_results": {"notes": ["The valence bands are as high at Z, to within 0.01 eV.", "The gap with spin–orbit coupling is HSE06's, less the 0.01 eV that the coupling takes from the gap in r²SCAN on this structure."]}, "run_times": {"this_property": ["HSE06 single point (16 atoms, 98 k-points): 34 s on 16 vCPUs (AMD EPYC).", "r²SCAN+SOC single point with band energies (16 atoms, 36 k-points, with a search for the band edges): 77 s on 16 vCPUs (AMD EPYC).", "Together these used 30 vCPU-minutes.", "Of these, the runs added for a study of the band edges with spin–orbit coupling used 21 vCPU-minutes."]}}